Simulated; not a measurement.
{"formula": "Na2Ga2GeS6", "space_group": "Fdd2", "property": "the gap, split-off energies, and Rashba and valley splittings of an insulator", "method": {"name": "a study of the band edges with spin–orbit coupling, starting from the crystal as relaxed in r²SCAN", "program": "dft", "settings": {"functional": "r2SCAN"}, "run_in": "r²SCAN with spin–orbit coupling", "as_run": ["The DFT code calculated the crystal again in r²SCAN with spin–orbit coupling, self-consistently and with no atom moved."], "in_general": "The DFT code finds the band edges self-consistently with spin–orbit coupling, on the ground state's structure. A Rashba or other linear coefficient is half the slope at which the spins' branches part, from where time reversal joins them. In r²SCAN, split-off energies lie typically 5% under the measurements in Carrier and Wei (arXiv:cond-mat/0403409). One giant Rashba splitting matches Sakano's photoemission (arXiv:1205.3005). The gaps are too narrow. The DFT code gives the levels and spins. Our own scripts take their differences and slopes, and take the crystal field out of a split-off energy by Hopfield's model."}, "notes": ["The DFT code calculated the crystal again in r²SCAN with spin–orbit coupling, self-consistently and with no atom moved."], "structure": {"cell": {"a": 12.588, "b": 22.667, "c": 7.322}, "sites": [["Na", "16b", 0.0834, 0.2049, 0], ["Ga", "16b", 0.1092, 0.1171, 0.538], ["Ge", "8a", 0, 0, 0.2536], ["S", "16b", 0.0502, 0.4251, 0.5806], ["S", "16b", 0.0643, 0.3612, 0.0689], ["S", "16b", 0.1109, 0.2735, 0.6763]], "relaxed_in": "r²SCAN", "starting_structure": "a measured one from the Crystallography Open Database"}, "values": {"band_gap_with_spin–orbit_coupling_in_r²SCAN_in_eV": 3.25, "split-off_energy_of_the_valence_edge_in_r²SCAN_in_eV": null, "spin_splitting_at_the_valence_edge_in_r²SCAN_in_meV": 0, "linear_coefficient_of_the_valence_edge's_spin_splitting_in_r²SCAN_in_eV_Å": 0.02, "share_of_Rashba's_pattern_in_the_valence_edge's_spins_in_r²SCAN_in_%": 0, "share_of_the_valence_edge's_spins_on_one_axis_in_r²SCAN_in_%": null, "overall_share_of_the_valence_edge's_spins_on_one_axis_in_r²SCAN_in_%": null, "split-off_energy_of_the_conduction_edge_in_r²SCAN_in_eV": null, "spin_splitting_at_the_conduction_edge_in_r²SCAN_in_meV": 0, "linear_coefficient_of_the_conduction_edge's_spin_splitting_in_r²SCAN_in_eV_Å": 0.01, "share_of_Rashba's_pattern_in_the_conduction_edge's_spins_in_r²SCAN_in_%": 0, "share_of_the_conduction_edge's_spins_on_one_axis_in_r²SCAN_in_%": null, "overall_share_of_the_conduction_edge's_spins_on_one_axis_in_r²SCAN_in_%": null, "valley_splitting_of_the_valence_edge_in_r²SCAN_in_meV": 0}, "notes_on_the_results": {"notes": ["Band gap with the coupling: 3.25 eV, direct, at Γ, against 3.25 eV without it.", "Without the coupling, neither edge is a threefold level that lies clear of the other bands, so no split-off energy is given.", "Spins at the valence edge: the band's two branches lie within 1 meV of each other. Near Γ they have no splitting that is linear in k, or one with a coefficient under 0.05 eV Å. The fit gives about 0.023, which is too small for this tool to resolve.", "Spins at the conduction edge: the band's two branches lie within 1 meV of each other. Near Γ they have no splitting that is linear in k, or one with a coefficient under 0.05 eV Å. The fit gives about 0.006, which is too small for this tool to resolve."]}, "run_times": {"this_calculation": ["r²SCAN+SOC single point with band energies (22 atoms, 21 k-points, with a search for the band edges over many further k-points): 5.0 min on 16 vCPUs (Intel Xeon)."]}}